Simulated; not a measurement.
{"formula": "NaV(AsO4)(CO3)", "space_group": "P2_1", "property": "electric field gradients and quadrupole couplings", "method": {"name": "r²SCAN+U (U = 1 eV on V)", "program": "dft", "known_error": "In our tests on 74 crystals, none a known magnet or with a U, 83 quadrupole couplings lay typically 10% from the measured ones, but small ones can be far off, and in four salts with nearly degenerate d orbitals Fe's Mössbauer splittings were mostly 1.6 to 3 times too large."}, "notes": ["The gradients are for atoms at rest. Vzz is the tensor's principal value of largest size. A coupling is the size of eQVzz/h, for the isotope's tabulated quadrupole moment Q (Stone, IAEA, INDC(NDS)-0833, 2021). A site's number counts its element's sites in the structure's order.", "The gradients are those of the magnetic state, whose order, uneven filling of the orbitals or slight distortion can give a site a gradient or an asymmetry that the structure's symmetry forbids. Where it makes a site's atoms differ, the largest is given. An NQR line leaves out the hyperfine field of that order, which would split it.", "The remaining notes are on the crystal's structure and ground state.", "r²SCAN+U can choose the wrong magnetic order, or give one to a crystal that really has none.", "A U can give moments to a compound with one d electron that really has none, as it does the metal SrVO₃, and VO₂, whose ions really pair."], "caution": "Some of these results are doubtful; see the notes after them.", "values": {"sites": {"Na": {"Vzz_1e21_V_per_m2": 1.32, "asymmetry": 0.92, "isotope": "23Na", "quadrupole_coupling_size_MHz": 3.32, "highest_NQR_line_MHz": 1.88}, "V": {"Vzz_1e21_V_per_m2": 6.94, "asymmetry": 0.28, "isotope": "51V", "quadrupole_coupling_size_MHz": 8.73, "highest_NQR_line_MHz": 1.86}, "C": {"Vzz_1e21_V_per_m2": 2.64, "asymmetry": 0.72}, "As": {"Vzz_1e21_V_per_m2": 6.7, "asymmetry": 0.06, "Vzz_axis": "towards a neighbouring O", "isotope": "75As", "quadrupole_coupling_size_MHz": 50.4, "highest_NQR_line_MHz": 25.2}, "O1": {"Vzz_1e21_V_per_m2": 9.64, "asymmetry": 0.07, "isotope": "17O", "quadrupole_coupling_size_MHz": 5.97, "highest_NQR_line_MHz": 1.79}, "O2": {"Vzz_1e21_V_per_m2": 13.7, "asymmetry": 0.18, "isotope": "17O", "quadrupole_coupling_size_MHz": 8.51, "highest_NQR_line_MHz": 2.54}, "O3": {"Vzz_1e21_V_per_m2": 13.6, "asymmetry": 0.26, "isotope": "17O", "quadrupole_coupling_size_MHz": 8.42, "highest_NQR_line_MHz": 2.49}, "O4": {"Vzz_1e21_V_per_m2": 11.0, "asymmetry": 0.08, "isotope": "17O", "quadrupole_coupling_size_MHz": 6.81, "highest_NQR_line_MHz": 2.04}, "O5": {"Vzz_1e21_V_per_m2": -12.5, "asymmetry": 0.43, "isotope": "17O", "quadrupole_coupling_size_MHz": 7.74, "highest_NQR_line_MHz": 2.24}, "O6": {"Vzz_1e21_V_per_m2": 13.3, "asymmetry": 0.23, "isotope": "17O", "quadrupole_coupling_size_MHz": 8.24, "highest_NQR_line_MHz": 2.45}, "O7": {"Vzz_1e21_V_per_m2": 10.0, "asymmetry": 0.17, "isotope": "17O", "quadrupole_coupling_size_MHz": 6.2, "highest_NQR_line_MHz": 1.85}}}, "structure": {"cell": {"a": 5.345, "b": 6.387, "c": 8.935, "beta": 87.67}, "sites": [["Na", "2a", 0.179, 0, 0.3017], ["V", "2a", 0.2321, 0.791, 0.8256], ["C", "2a", 0.3545, 0.7643, 0.5682], ["As", "2a", 0.2948, 0.2834, 0.9413], ["O", "2a", 0.1192, 0.766, 0.6241], ["O", "2a", 0.1188, 0.2669, 0.0995], ["O", "2a", 0.2177, 0.4812, 0.83], ["O", "2a", 0.2336, 0.0698, 0.8322], ["O", "2a", 0.415, 0.7745, 0.4356], ["O", "2a", 0.3988, 0.7786, 0.0228], ["O", "2a", 0.5089, 0.7565, 0.6802]], "relaxed_in": "r²SCAN+U (U = 1 eV on V)", "starting_structure": "a calculated one from the Materials Project"}, "ground_state": {"method": "r²SCAN+U", "program": "dft", "energy_above_hull_meV_per_atom": 80, "magnetic_order": "ferromagnetic", "kind_of_order_is_decided_in_this_method": false}, "notes_on_the_results": {"notes": ["Among the atoms of As, Vzz lies along 2 different directions.", "By Löwdin's projections, As's p orbital along the axis of Vzz holds 0.65 electrons, and the two across it 0.65 each on average. These counts move charge from anions to cations, so they compare only between sites with like neighbours, and to about 0.03 electron. In our tests an imbalance of under 0.2 electron followed the gradient poorly.", "Where the asymmetry is near 1, Vzz's sign and axis say little.", "The remaining notes are on the crystal's structure and ground state.", "The crystal's relaxation moved far from the starting structure.", "The magnetic order is undecided, since the lowest states are too close to rank with confidence.", "The gap depends on the order: in r²SCAN+U and on the same k-points, another state, with opposed spins and no net moment, has a gap that is 0.15 eV wider.", "The electrons with a U may settle in several states, and this is the lowest that a search found in this cell."]}, "run_times": {"this_property": ["r²SCAN+U single point with electric field gradients (22 atoms, 144 k-points, spin-polarised): 70 s on 16 vCPUs (Intel Xeon).", "r²SCAN+U single point (22 atoms, 144 k-points, spin-polarised): 69 s on 16 vCPUs (Intel Xeon).", "Together these used 37 vCPU-minutes."]}}